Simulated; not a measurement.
{"formula": "ScTiP", "space_group": "P4/nmm", "property": "plasma frequency and Fermi velocity", "method": {"name": "r²SCAN", "program": "The DFT code and BoltzTraP2 26.3.1", "known_error": "In our tests on 28 metals, its plasma frequencies missed the measured ones by 13% in the median and were mostly too high, most of all in the magnets Fe and FeSn, at 1.7 and 2.6 times the measured."}, "notes": ["BoltzTraP2 interpolated the bands from 196 irreducible k-points. The sums over the Fermi surface are at 300 K, without spin–orbit coupling. The plasma frequency is Drude's, unscreened. All electrons are taken to have one mean free path λ, which isn't calculated. Correlations that make electrons heavier are left out.", "These are the figures of the magnetic order that is given, and can change much with that order."], "caution": "The crystal's structure or ground state is in some doubt; see the notes after the results.", "structure": {"origin_choice": 2, "cell": {"a": 3.748, "c": 7.101}, "sites": [["Sc", "2c", 0.25, 0.25, 0.3568], ["Ti", "2a", 0.75, 0.25, 0], ["P", "2c", 0.25, 0.25, 0.7441]], "relaxed_in": "r²SCAN", "starting_structure": "a calculated one from the Alexandria database"}, "values": {"plasma_frequency_eV": 3.44, "rms_fermi_velocity_1e5_m_per_s": 3.45, "resistivity_times_mean_free_path_1e-16_ohm_m2": 15.3, "lowest_plasma_frequency_eV": 2.3, "highest_plasma_frequency_eV": 3.88, "resistivity_times_mean_free_path_along_best_axis_1e-16_ohm_m2": 12.3, "resistivity_times_mean_free_path_along_worst_axis_1e-16_ohm_m2": 29.1, "spin_polarisation_of_current_percent": 22}, "ground_state": {"method": "r²SCAN", "program": "dft", "energy_above_hull_meV_per_atom": 0, "magnetic_order": "ferromagnetic", "kind_of_order_is_decided_in_this_method": false}, "notes_on_the_results": {"notes": ["The plasma frequency is 3.88 eV in the ab plane and 2.30 along c, with a root mean square of 3.44.", "The resistivity times λ is 12.3 × 10⁻¹⁶ Ω m² in the ab plane and 29.1 along c, with a harmonic mean of 15.3.", "The mean plasma frequency is 2.69 eV for the majority spin and 2.14 eV for the minority spin, which add in squares. In these sums the two spins have 0.28 and 0.35 states per eV and atom, with root-mean-square velocities of 4.04 and 2.89 × 10⁵ m/s. With one relaxation time, the current's spin polarisation is 22%, in favour of the majority spin.", "The remaining notes are on the crystal's structure and ground state.", "The magnetic order is undecided, since the lowest states are too close to rank with confidence. DFT often gives a metal weak moments that the real one lacks, so this one's may not be real."]}, "run_times": {"this_property": ["r²SCAN single point with band energies, 3 runs (6 atoms, 1,024 k-points, spin-polarised): from 9 s (bands at 196 k-points) to 13 s (bands at 90 k-points) on 16 vCPUs (AMD EPYC), summing to 34 s.", "BoltzTraP2, band interpolation and Boltzmann transport, 2 runs (6 atoms, 8 bands): 4 s (90 irreducible k-points) and 4 s (196 irreducible k-points) on 4 vCPUs (Intel Xeon).", "Together these used 9.6 vCPU-minutes."]}}